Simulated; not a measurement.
{"formula": "Sr2MgSb2", "space_group": "Cmc2_1", "property": "point defect", "of": {"defect": "Li on Mg's site"}, "method": {"name": "r²SCAN+rVV10 supercell at one k-point, searched from several starting structures in PBEsol, corrected for its size, and set against HSE06's band edges", "program": "VASP 6.6.1, with our DFT code for the band edges and the permittivity, and pydefect 0.10.1 for the correction", "known_error": "Twenty-four acceptors' levels were 0.26 eV from measured ones on average, and mostly too deep; formation energies were 0.5 eV off for Schottky and Frenkel pairs, nearly all in halides, and a like calculation of neutral oxygen vacancies was 0.8 eV off."}, "notes": ["Charges from +1 to −1 were calculated, in a supercell of 50 atoms whose images lie 12.2 Å apart. There, at one mean-value k-point, away from Γ, VASP relaxed eight defect structures with PBEsol, and then, with r²SCAN+rVV10, the best at each charge that the defect held. A relaxation stops, often at its first step in the second functional, once it is predicted to gain under 4 meV more in the first or 8 meV in the second, and that gain is counted. One that runs out of steps may have up to 50 meV left. The size correction (after Kumagai and Oba) uses a static permittivity of 13.9 to 14.4 by axis.", "Only the nearest neighbours are listed, so longer bonds may be left out.", "The remaining notes are on the crystal's structure and ground state.", "Without spin–orbit coupling, a narrow gap in r²SCAN+rVV10 of a compound of Sb, Te, Hg or Tl can be too wide as well as too narrow.", "With spin–orbit coupling a gap in r²SCAN+rVV10 is usually too narrow, so it needn't be nearer the real one than the gap without."], "values": {"host_band_gap_eV": 1.36, "stable_charges": [0, -1], "transition_levels": [{"charges": "0/-1", "above_valence_band_eV": 0.05, "below_conduction_band_eV": 1.32, "kind": "shallow acceptor"}], "formation_energy_with_fermi_level_at_valence_band_top_eV": {"0": 0.86, "-1": 0.91}, "formation_energy_with_fermi_level_in_mid_gap_eV": 0.23, "growth_for_these_energies": {"favours_the_defect": "most", "chemical_potentials_from_elements_at_0_K_eV": {"Li": -1.06, "Mg": -0.9}, "in_equilibrium_with": ["solid SrMg₂Sb₂ from the Materials Project", "solid Sr₅Sb₄ (structure by analogy)", "solid LiSrSb from the Materials Project"]}}, "structure": {"cell": {"a": 4.766, "b": 17.834, "c": 7.938}, "sites": [["Sr", "4a", 0, 0.0293, 0], ["Sr", "4a", 0, 0.2027, 0.3264], ["Mg", "4a", 0, 0.4051, 0.1545], ["Sb", "4a", 0, 0.1713, 0.7423], ["Sb", "4a", 0, 0.4364, 0.7891]], "relaxed_in": "r²SCAN+rVV10", "starting_structure": "a calculated one, made by putting other elements into a structure from the Materials Project or the Crystallography Open Database and relaxing it with the learned potential PET-OMat"}, "ground_state": {"method": "r²SCAN+rVV10", "program": "our DFT code", "energy_above_hull_meV_per_atom": 0, "magnetic_order": "none"}, "notes_on_the_results": {"notes": ["Aligned by the mean electrostatic potential, HSE06's valence-band top lies 0.17 eV below r²SCAN+rVV10's, and its conduction-band bottom 0.05 eV above r²SCAN+rVV10's, whose gap is 1.15 eV with the supercell's settings. These values leave out spin–orbit coupling, which narrows the ground state's gap by 0.16 eV. Unless it is said below, a deep level stays put while those edges move, so its depth changes by that edge's shift.", "The level (0/−1) is shallow: no deeper state of its hole was found by a search that began in PBEsol, and a hydrogen-like model with a calculated band mass of 0.68 free-electron masses binds it by roughly 0.046 eV.", "At a charge of −1, it has 4 Sb at 2.81 to 3.10 Å and 2 Sr at 3.39 Å, where Mg had 4 Sb at 2.83 to 3.02 Å and 2 Sr at 3.48 Å.", "With the Fermi level less than 0.45 eV below the conduction-band bottom its energy is below zero, so it would form until it had pushed the Fermi level back."]}, "run_times": {"this_property": ["Our DFT code, r²SCAN single point, 2 runs (10 atoms): 13 s (36 k-points) and 25 s (144 k-points) on 4 vCPUs (AMD EPYC).", "Our DFT code, r²SCAN single point with band energies, 3 runs (10 atoms, 36 k-points): from 17 s (bands at 11 k-points) to 43 s (bands at 62 k-points) on 4 vCPUs (AMD EPYC), summing to 80 s.", "Our DFT code, HSE06 single point with band energies (10 atoms, 48 k-points, bands at 2 k-points): 97 s on 16 vCPUs (Intel Xeon).", "Our DFT code, r²SCAN single point with band energies (10 atoms, 72 k-points, bands at 4 k-points): 14 s on 4 vCPUs (Intel Xeon).", "Our DFT code, r²SCAN DFPT Γ-point phonons, permittivity and Born charges with their ground state (10 atoms, 80 k-points, 270-point k-mesh for the density and further k-points of its own for the field's response): 3.3 min on 16 vCPUs (Intel Xeon).", "pydefect, finite-size charge corrections, 7 runs: 2 to 4 s each on 4 vCPUs (Intel Xeon), summing to 22 s.", "Its runs, timed or not, include those on the perfect crystal, and any on an element, but not those behind its hull of competing phases."]}}